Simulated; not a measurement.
{"formula": "SrCeAs2", "space_group": "P6_3/mmc", "property": "Bader charges", "method": {"name": "r²SCAN+rVV10, with Bader's analysis of the density", "program": "our DFT code", "known_error": "In our tests on over 100 crystals, our DFT code's and VASP's mean charges of an element differed by 0.01 e in the median, and by about 0.3 e at most, in perchlorates, where our DFT code's match a calculation with all the electrons."}, "notes": ["A Bader charge is not an oxidation state: in a salt it's usually smaller, and in an alloy it also counts how the atoms share the space.", "Our own script averages the atoms' charges, and gives any maximum of the density on a bond between two like atoms of a non-metal or metalloid to those atoms.", "The remaining notes are on the crystal's structure and ground state.", "r²SCAN leaves the 4f electron of trivalent Ce at the Fermi level, which can make an insulator a metal. A partly filled 4f shell has several states in r²SCAN, and a calculation can end in one that is up to 0.1 eV per atom above the lowest."], "caution": "The crystal's structure or ground state is in some doubt; see the notes after the results.", "values": {"mean_charges_e": {"Sr": 1.42, "Ce": 1.66, "As": -1.54}, "mean_basin_volumes_Å3": {"Sr": 20.5, "Ce": 20.7, "As": 36.1}}, "structure": {"cell": {"a": 4.291, "c": 14.221}, "sites": [["Sr", "2c", "1/3", "2/3", 0.25], ["Ce", "2a", 0, 0, 0], ["As", "4f", "1/3", "2/3", 0.6097]], "relaxed_in": "r²SCAN+rVV10", "starting_structure": "a calculated one, made by putting other elements into a structure from the Materials Project or the Crystallography Open Database and relaxing it with the learned potential PET-OMat"}, "ground_state": {"method": "r²SCAN+rVV10", "program": "our DFT code", "energy_above_hull_meV_per_atom": 22, "magnetic_order": "none"}, "notes_on_the_results": {"notes": ["The remaining notes are on the crystal's structure and ground state.", "The crystal lies 22 meV per atom above another structure of this formula, one from Alexandria in space group R-3m.", "At its size, the gap in r²SCAN+rVV10 is typically 20 to 40% too narrow, by our tests, and can be under half the real one.", "Its Ce comes out tetravalent, with no moment, which is doubtful in a compound without N, O, F or Cl: in our tests Ce was trivalent in all 30 such compounds that had a gap and a measured structure, though most of their formulas ask for that. So the real crystal, if it exists, may have moments on Ce, and then a narrower gap or none, whatever the method's usual error."]}, "run_times": {"this_property": ["Our DFT code, r²SCAN+rVV10 single point with Bader charges (8 atoms, 243 k-points): 43 s on 4 vCPUs (Intel Xeon)."]}}